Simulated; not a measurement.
{"formula": "Ca2MgSb2", "space_group": "P2_1/c", "property": "spin–orbit splittings at the band edges", "method": {"name": "r²SCAN with spin–orbit coupling", "program": "dft", "known_error": "In our tests on 11 semiconductors with no atom heavier than tellurium, r²SCAN's split-off energies were typically 5% under the measured ones (in Carrier and Wei, arXiv:cond-mat/0403409), while its gaps are usually too narrow, and its spin splittings have had only one test against measurement (Sakano et al., arXiv:1205.3005)."}, "notes": ["The bands, and so the gap, were made self-consistent with spin–orbit coupling, with no atom moved.", "The crystal has an inversion, which with time reversal keeps every level twofold, so no band's spins are split.", "The remaining notes are on the crystal's structure and ground state.", "Without spin–orbit coupling, a narrow gap in r²SCAN+rVV10 of a compound of Sb, Te, Hg or Tl can be too wide as well as too narrow.", "With spin–orbit coupling a gap in r²SCAN+rVV10 is usually too narrow, so it needn't be nearer the real one than the gap without."], "values": {"r²SCAN_gap_without_the_coupling_eV": 1.14, "r²SCAN_gap_with_the_coupling_eV": 1.0, "valence_top_at": "Γ", "conduction_bottom_at": "Γ", "valence_spin_splitting_meV": 0, "valence_spin_splitting_coefficient_α_eV_Å": 0, "conduction_spin_splitting_meV": 0, "conduction_spin_splitting_coefficient_α_eV_Å": 0}, "structure": {"cell": {"a": 9.492, "b": 8.151, "c": 7.705, "beta": 92.82}, "sites": [["Ca", "4e", 0.0881, 0.2507, 0.0111], ["Ca", "4e", 0.3395, 0.7037, 0.4881], ["Mg", "4e", 0.377, 0.087, 0.3411], ["Sb", "4e", 0.1255, 0.5681, 0.7519], ["Sb", "4e", 0.3781, 0.0905, 0.723]], "relaxed_in": "r²SCAN+rVV10", "starting_structure": "a calculated one from the Alexandria database"}, "ground_state": {"method": "r²SCAN+rVV10", "program": "dft", "energy_above_hull_meV_per_atom": 27, "magnetic_order": "none"}, "notes_on_the_results": {"notes": ["Without the coupling, the valence edge at Γ has three levels within 234 meV. With it, the second pair of levels there lies 165 meV lower than the first, and the third 699 meV lower. The closest fit to one threefold level has a split-off energy of 592 meV. That doesn't count as a value, since without the coupling another level lies 663 meV lower, and the coupling here may be strong enough to mingle the two.", "Without the coupling, the conduction edge isn't a threefold level that lies clear of the other bands, so it gets no split-off energy.", "The remaining notes are on the crystal's structure and ground state.", "The crystal lies 27 meV per atom above another structure of this formula, one from OQMD in space group Cmc2_1."]}, "run_times": {"this_property": ["r²SCAN single point (20 atoms, 3×3×3 k-mesh): 19 s on 4 vCPUs (AMD EPYC).", "r²SCAN single point (20 atoms, 72 k-points): 16 s on 16 vCPUs (AMD EPYC).", "r²SCAN single point with band energies, 6 runs (20 atoms, 3×3×3 k-mesh): from 8 s (bands at 10 k-points) to 18 s (bands at 53 k-points) on 16 vCPUs (AMD EPYC), summing to 69 s.", "r²SCAN+SOC single point with band energies (20 atoms, 3×3×3 k-mesh, with a search for the band edges over many further k-points): 33 s on 16 vCPUs (AMD EPYC).", "Together these used 33 vCPU-minutes."]}}